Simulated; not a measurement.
{"formula": "Tl2CdCl2F2", "space_group": "I4/mmm", "property": "orbital make-up of the electronic states", "method": {"name": "r²SCAN, with Löwdin's projections of the states", "program": "our DFT code", "known_error": "In our tests on 61 crystals, our DFT code and VASP agreed within 0.05 eV on a centre and 1 point on a share nine times in ten, but another choice of orbitals often changes a share by 10 to 60% of itself, and typically moves a centre by 0.1 eV, or by 0.3 for an early metal's d and 0.7 for a metal's p."}, "notes": ["Our DFT code projects the states on free atoms' orbitals, made orthogonal by Löwdin's method, and our own script averages over energy, so counts and shares are approximate.", "A shell's centre is the mean energy of the middle 80% of its filled states, over all its element's atoms, and its marks are the means around their 10% and 90% points. Its count includes its share of the bonds, so a formally empty shell has one too.", "What a shell has below the lowest energy that is counted, as in the 2s bands of N, O and F, is left out, so its count can be short.", "In our tests against measurement (in arXiv:1505.05245 and arXiv:2007.11150), r²SCAN put the d states of Zn and Cd 1.6 to 3.2 eV too high.", "Energies are from the valence-band top, and states are counted down to −12 eV, or −17 for Tl 6s and Cd 4d. A shell may have gaps between its marks, so its centre is a mean and needn't be a level. Weight in a distant band can pull a mark far out, and the centre too.", "The shares of the highest filled and the lowest empty state are means over any states that are degenerate with them. Those within 0.3 eV can differ, since a flatter band nearby can outweigh that state.", "The rest of the states lies in shells that aren't named, such as most elements' outer s, or in no orbital, as between the atoms. Most metals' empty p shells aren't projected on, so their neighbours' counts and shares take in part of that weight.", "These states are calculated without spin–orbit coupling, which would split Tl 6p.", "The remaining notes are on the crystal's structure and ground state.", "Without spin–orbit coupling, the gap in r²SCAN of a halide of Tl or Pb is typically about 10% too narrow.", "With spin–orbit coupling a gap in r²SCAN is usually too narrow, so it needn't be nearer the real one than the gap without."], "structure": {"cell": {"a": 4.531, "c": 15.75}, "sites": [["Tl", "4e", 0, 0, 0.3715], ["Cd", "2a", 0, 0, 0], ["Cl", "4e", 0, 0, 0.1642], ["F", "4c", 0, 0.5, 0]], "relaxed_in": "r²SCAN", "starting_structure": "a calculated one from the Alexandria database"}, "values": {"filled_shells": {"Tl 6s": {"electrons_per_atom": 1.9, "centre_eV": -2.8, "lower_mark_eV": -4.5, "upper_mark_eV": -0.4}, "Tl 6p": {"electrons_per_atom": 0.5, "centre_eV": -2.56, "lower_mark_eV": -4.3, "upper_mark_eV": -1.2}, "Cd 4d": {"electrons_per_atom": 10.0, "centre_eV": -6.68, "lower_mark_eV": -7.1, "upper_mark_eV": -5.0}, "Cl 3p": {"electrons_per_atom": 5.5, "centre_eV": -1.75, "lower_mark_eV": -3.7, "upper_mark_eV": -0.6}, "F 2p": {"electrons_per_atom": 5.7, "centre_eV": -3.02, "lower_mark_eV": -5.1, "upper_mark_eV": -1.8}}, "shares_within_0.3_eV_of_the_valence_band_top_percent": {"Cl 3p": 53, "Tl 6s": 38, "F 2p": 6, "Tl 6p": 2, "the rest": 1}, "shares_within_0.3_eV_of_the_conduction_band_bottom_percent": {"Tl 6p": 48, "Cl 3p": 9, "Tl 6s": 4, "F 2p": 1, "the rest": 38}, "shares_of_the_highest_filled_state_percent": {"Cl 3p": 54, "Tl 6s": 41, "F 2p": 3, "Cd 4d": 1, "the rest": 1}, "shares_of_the_lowest_empty_state_percent": {"Tl 6p": 48, "Cl 3p": 9, "Tl 6s": 5, "the rest": 38}}, "ground_state": {"method": "r²SCAN", "program": "our DFT code", "energy_above_hull_meV_per_atom": 0, "magnetic_order": "none"}, "run_times": {"this_property": ["Our DFT code, r²SCAN single point with density of states (7 atoms, 6×6×6 k-mesh, 13×13×13 k-mesh for the density of states): 7 s on 16 vCPUs (AMD EPYC)."]}}